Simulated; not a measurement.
{"formula": "K3Tl2NpS6", "space_group": "C2/m", "property": "Mössbauer parameters", "of": {"nucleus": "237Np"}, "method": {"name": "r²SCAN+rVV10", "program": "dft", "known_error": "In our tests its isomer shifts missed 6 measured ones by 6 mm/s on average, of a range of 92."}, "notes": ["The parameters are for atoms at rest. They are calculated with harder PAW data than usual. Velocities are for the γ ray of 59.54 keV.", "The isomer shift is against NpAl₂, from the density at the nucleus by a straight line that is fitted to the measured shifts of 6 sites. So few sites, of which only one is in a metal, make the known error itself unsure. The one of Np(VI) was missed by 16 mm/s when it was left out of the fit. We haven't compared this nucleus's calculated couplings with measured ones.", "Spin–orbit coupling is left out, which can move the gradients at and beside Tl and Np. In our tests it moved some heavy elements' by next to nothing, and Bi's in Bi₂Se₃ by over half.", "The remaining notes are on the crystal's structure and ground state.", "A partly filled 5f shell has several states in r²SCAN, and a calculation can end in one that is up to 0.1 eV per atom above the lowest, with another gap and another ranking of the magnetic orders.", "The ground state's moments on neptunium are the spins alone, without the orbital moments that spin–orbit coupling brings. The real moments on neptunium, and their order, may be quite different, or they may vanish.", "r²SCAN+rVV10 can give a metal moments that are too large, or that the real one lacks, and can choose the wrong order."], "caution": "Some of these results are doubtful; see the notes after them.", "structure": {"cell": {"a": 7.042, "b": 12.202, "c": 7.639, "beta": 107.76}, "sites": [["K", "2a", 0, 0, 0], ["K", "4g", 0, 0.3268, 0], ["Tl", "4h", 0, 0.1655, 0.5], ["Np", "2d", 0, 0.5, 0.5], ["S", "4i", 0.2508, 0, 0.7102], ["S", "8j", 0.2293, 0.3399, 0.7071]], "relaxed_in": "r²SCAN+rVV10", "starting_structure": "a calculated one from the Alexandria database"}, "values": {"sites": {"Np": {"isomer_shift_mm_per_s": -6, "quadrupole_coupling_mm_per_s": null}}}, "ground_state": {"method": "r²SCAN+rVV10", "program": "dft", "energy_above_hull_meV_per_atom": 70, "magnetic_order": "antiferromagnetic", "kind_of_order_is_decided_in_this_method": false}, "notes_on_the_results": {"notes": ["At Np the quadrupole coupling comes out as 4.09 mm/s in size. That isn't given as a value, since a coarser mesh of k-points changes it by 23.07 mm/s.", "No quadrupole coupling is given as a value, since the f shell may be partly filled, and this calculation can't be relied on for which of its orbitals are filled.", "No hyperfine field is given, since at Np it usually comes mostly from the 5f electrons' orbital moment, which needs spin–orbit coupling.", "The remaining notes are on the crystal's structure and ground state.", "The magnetic order is undecided, since the lowest states are too close to rank with confidence.", "The ground state's Fermi level lies about 0.4 eV above a gap of about 0.4 eV, with 2 electrons between them for every 24 atoms. r²SCAN puts the filled 5f levels of neptunium too high and the empty ones too low, which can close a gap."]}, "run_times": {"this_property": ["r²SCAN+rVV10 single point with electric field gradients, 2 runs (24 atoms, spin-polarised, 800 eV cutoff): 17 min (147 k-points) and 36 min (324 k-points) on 32 vCPUs (Intel Xeon)."]}}